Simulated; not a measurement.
{"material": "amorphous B₇₃Si₂₇ at 2.419 g/cm³", "family": "covalent amorphous films", "design": {"base": "B", "second": "Si", "second_percent": 27, "third": null, "third_percent": 0, "fourth": null, "fourth_percent": 0, "packing": 101}, "nominal_atomic_percent": {"B": 73.0, "Si": 27.0}, "method": "One cell of this glass, which learned potentials quenched from the melt and DFT then relaxed. One cell's values scatter about the glass's. Springs hindered gas molecules from forming while it was hot, and where there is Si they also hinder any O from bonding to C or H. The density is an input. So fast a quench leaves far more dangling bonds than a real film has, and the composition may really crystallise or unmix. VASP then calculated the cells in r²SCAN+rVV10 at one k-point, without spin. A cell counts as relaxed if no force is over 0.15 eV/Å. A learned potential proposes how the ions follow a strain or a field, and directions in which it slides are pinned. That can leave one cell's modulus a fifth too high. The moduli are Voigt's averages, an upper bound. Neighbours are counted within 0.4 Å of the sum of their covalent radii but not across four-membered rings, and their means are over the atoms other than hydrogen. The mean bond length averages each kind of bond's median, and leaves out bonds to hydrogen. The formation energy is from the elements' crystals and molecules, whose runs had their own cutoff and k-meshes, with no correction. The electrons' responses are plain r²SCAN's. The spectrum is of independent electrons on a finer mesh, with the empty bands raised by HSE06's shift. The index is at 633 nm, from ε∞ in a finite field, with that spectrum's dispersion. A defect's absorption can pull a cell's index below √ε∞.", "check_against_measurements": {"summary": "Against measurements on deposited films, at their measured densities, this method's mean error, and its root-mean-square error in a change, were: Young's modulus 15% high and 31% (9 cases, and 4 with no value); index 31% high and 76% (10 cases, and 7 with no value); dielectric constant κ 4% low and 23% (13 cases, and 1 with no value). Over amorphous materials of all sorts, they were 1% high and 2% for 50 bond lengths, and 1% high and 13% for 53 coordination numbers. The index did no better than predicting no change. No formation energy or thermal conductivity was compared.", "properties": {"Young's modulus": {"bar": "missed, with an error in a change of 31%, against a bar of 22% and 143% for predicting no change", "least_change_taken_as_resolved": "37%"}, "dielectric constant κ": {"bar": "missed, with an error in a change of 23%, against a bar of 15% and 40% for predicting no change", "least_change_taken_as_resolved": "27%"}, "mean bond length": {"bar": "missed, with an error in a change of 2.7% among films, against a bar of 2% and 22% for predicting no change", "least_change_taken_as_resolved": "4%"}, "mean coordination number": {"bar": "missed, with an error in a change of 13% (15% among films), against a bar of 10% and 69% for predicting no change", "least_change_taken_as_resolved": "17%"}}, "failed": {"refractive index": "an error in a change of 76%, against a bar of 3.5% and 18% for predicting no change"}}, "atoms_in_the_cell": {"B": 74, "Si": 27}, "density_g_per_cm3": 2.419, "youngs_modulus_gpa": 229.4, "mean_coordination": 5.366, "mean_bond_length_angstrom": 1.906, "formation_energy_ev_per_atom": 0.245, "pressure_gpa": -0.464, "bulk_modulus_gpa": 142.923, "shear_modulus_gpa": 93.064, "hse06_gap_between_levels_at_gamma_ev": 0.528, "failures": ["It gave no response to a field. Its ε∞ was very uneven or far too large, as a level in the gap can make it, and is left out."], "structure_from_the_learned_potential": {"cubic_cell_side_angstrom": 10.227, "positions_angstrom": {"B": [[9.253, 2.047, 0.268], [1.852, 2.706, 1.319], [2.962, 3.615, 2.37], [7.196, 4.07, 6.763], [1.727, 6.19, 0.648], [1.622, 2.369, 8.416], [5.126, 7.987, 6.849], [6.651, 8.631, 6.273], [5.29, 6.932, 0.181], [3.296, 1.182, 3.881], [5.175, 8.761, 5.287], [4.241, 0.858, 7.338], [9.461, 1.405, 1.961], [8.167, 1.278, 9.368], [1.115, 7.333, 8.046], [8.646, 4.766, 4.33], [7.618, 5.445, 5.64], [1.603, 1.552, 3.878], [10.121, 8.499, 0.261], [8.159, 0.153, 2.448], [8.035, 2.656, 6.162], [1.668, 7.761, 9.931], [7.029, 10.214, 6.912], [2.79, 2.855, 3.979], [8.776, 7.371, 9.775], [3.6, 2.335, 1.326], [2.334, 1.043, 1.216], [3.394, 1.925, 8.362], [0.582, 8.161, 4.734], [9.373, 7.305, 1.279], [7.483, 2.221, 4.541], [0.238, 5.908, 1.547], [6.81, 5.296, 4.099], [2.172, 0.256, 2.827], [3.766, 0.85, 2.243], [0.526, 1.226, 7.239], [5.238, 5.905, 1.53], [6.324, 8.948, 7.946], [3.154, 6.875, 3.548], [6.376, 6.613, 2.951], [6.341, 10.129, 5.286], [8.282, 2.664, 1.534], [2.774, 3.328, 7.556], [0.363, 5.769, 8.213], [7.634, 2.732, 10.068], [2.968, 6.153, 5.182], [8.401, 9.401, 3.854], [1.721, 6.964, 4.515], [5.752, 1.258, 6.468], [0.219, 8.596, 8.785], [0.88, 7.585, 1.394], [0.731, 10.105, 8.18], [3.723, 9.018, 6.411], [1.291, 5.407, 5.055], [9.138, 8.064, 4.562], [9.07, 5.79, 0.501], [1.384, 3.066, 2.946], [8.574, 6.441, 4.421], [5.838, 0.541, 8.106], [6.331, 4.959, 2.473], [8.763, 4.197, 5.994], [6.309, 2.807, 5.835], [1.787, 6.08, 9.151], [0.924, 1.492, 2.287], [7.476, 0.516, 4.076], [6.394, 1.414, 9.579], [4.183, 2.45, 2.997], [7.938, 1.838, 2.949], [9.51, 7.171, 8.01], [9.058, 5.759, 9.027], [5.944, 4.689, 5.639], [1.183, 2.824, 6.882], [9.002, 3.048, 4.719], [0.387, 5.131, 9.966]], "Si": [[8.617, 1.136, 7.405], [8.232, 7.404, 6.323], [8.084, 7.723, 2.739], [5.881, 3.335, 3.738], [9.144, 10.207, 0.564], [6.87, 8.034, 9.655], [2.205, 0.612, 9.433], [0.302, 4.633, 6.633], [4.751, 9.438, 1.798], [3.668, 8.265, 0.031], [4.684, 2.546, 9.867], [3.409, 5.12, 8.337], [6.747, 10.082, 0.669], [4.272, 0.397, 5.343], [7.481, 4.433, 8.757], [2.62, 3.922, 5.623], [4.548, 6.021, 6.479], [0.683, 3.13, 10.023], [7.808, 4.478, 1.296], [4.893, 7.844, 3.537], [0.314, 1.85, 5.285], [4.353, 9.285, 8.331], [3.254, 5.58, 1.983], [1.753, 8.419, 2.987], [1.945, 8.041, 6.315], [5.38, 4.959, 9.697], [0.32, 4.768, 3.316]]}}, "structure_relaxed_by_dft": {"cubic_cell_side_angstrom": 10.227, "positions_angstrom": {"B": [[9.264, 2.044, 0.285], [1.867, 2.7, 1.324], [2.946, 3.625, 2.374], [7.187, 4.067, 6.747], [1.736, 6.176, 0.64], [1.628, 2.381, 8.423], [5.139, 7.961, 6.855], [6.666, 8.615, 6.295], [5.254, 6.925, 0.108], [3.293, 1.213, 3.925], [5.185, 8.748, 5.281], [4.248, 0.867, 7.378], [9.472, 1.454, 1.993], [8.211, 1.362, 9.302], [1.092, 7.304, 8.021], [8.639, 4.772, 4.317], [7.616, 5.438, 5.6], [1.584, 1.564, 3.901], [10.079, 8.519, 0.231], [8.227, 0.232, 2.525], [8.008, 2.635, 6.131], [1.666, 7.755, 9.955], [7.048, 10.196, 6.945], [2.767, 2.9, 3.994], [8.765, 7.351, 9.761], [3.628, 2.341, 1.349], [2.352, 1.032, 1.241], [3.402, 1.972, 8.407], [0.555, 8.062, 4.75], [9.388, 7.304, 1.271], [7.431, 2.191, 4.53], [0.231, 5.932, 1.549], [6.747, 5.21, 4.054], [2.159, 0.262, 2.87], [3.785, 0.85, 2.283], [0.567, 1.201, 7.192], [5.217, 5.941, 1.527], [6.313, 8.934, 7.97], [3.171, 6.872, 3.496], [6.348, 6.591, 2.943], [6.374, 10.108, 5.32], [8.259, 2.691, 1.521], [2.748, 3.337, 7.524], [0.383, 5.738, 8.204], [7.628, 2.756, 10.063], [2.959, 6.175, 5.241], [8.29, 9.34, 3.777], [1.786, 7.028, 4.473], [5.747, 1.252, 6.507], [0.301, 8.601, 8.798], [0.875, 7.565, 1.378], [0.811, 10.088, 8.174], [3.728, 8.981, 6.405], [1.181, 5.509, 5.0], [9.118, 8.12, 4.612], [9.087, 5.788, 0.478], [1.359, 3.08, 2.939], [8.706, 6.446, 4.467], [5.85, 0.527, 8.143], [6.316, 4.996, 2.399], [8.751, 4.164, 5.971], [6.278, 2.786, 5.872], [1.784, 6.041, 9.151], [0.935, 1.498, 2.292], [7.478, 0.522, 4.098], [6.433, 1.434, 9.588], [4.168, 2.492, 3.03], [7.954, 1.894, 2.922], [9.524, 7.108, 7.996], [9.05, 5.75, 9.015], [5.919, 4.673, 5.637], [1.228, 2.8, 6.861], [8.956, 3.025, 4.677], [0.393, 5.126, 9.943]], "Si": [[8.657, 1.129, 7.35], [8.225, 7.348, 6.336], [8.128, 7.612, 2.766], [5.854, 3.329, 3.825], [9.108, 10.206, 0.628], [6.877, 8.033, 9.694], [2.198, 0.642, 9.455], [0.277, 4.647, 6.615], [4.789, 9.455, 1.807], [3.659, 8.283, 0.027], [4.717, 2.568, 9.888], [3.419, 5.126, 8.336], [6.738, 10.091, 0.683], [4.281, 0.394, 5.379], [7.494, 4.441, 8.726], [2.574, 4.036, 5.613], [4.577, 6.006, 6.493], [0.692, 3.139, 10.04], [7.812, 4.52, 1.251], [4.9, 7.847, 3.528], [0.26, 1.825, 5.281], [4.344, 9.273, 8.315], [3.216, 5.581, 1.954], [1.733, 8.406, 2.962], [1.995, 7.932, 6.348], [5.4, 4.988, 9.678], [0.277, 4.761, 3.27]]}}, "run_times": ["melt and quenches on learned NEPs in LAMMPS, and an anneal on PET-MAD-S 1.6, 6 runs (99 to 101 atoms): 4,695 to 5,380 s each on 4 vCPUs (AMD EPYC).", "r²SCAN+rVV10 relaxation in VASP, 6 runs (99 to 101 atoms): 274 to 701 s each on 16 vCPUs (AMD EPYC, Intel Xeon).", "r²SCAN response to a field in VASP, with no result, 3 runs: 3,795 to 5,031 s each on 16 vCPUs (AMD EPYC, Intel Xeon).", "r²SCAN+rVV10 elastic constants in VASP, 6 runs (99 to 101 atoms): 575 to 863 s each on 16 vCPUs (AMD EPYC, Intel Xeon).", "HSE06 levels in VASP, 4 runs (99 to 101 atoms): 40 to 62 s each on 16 vCPUs (AMD EPYC, Intel Xeon).", "r²SCAN optical spectrum in VASP, 4 runs (99 to 101 atoms): 208 to 268 s each on 16 vCPUs (AMD EPYC, Intel Xeon).", "r²SCAN response to a field in VASP (101 atoms): 1,155 s on 16 vCPUs (AMD EPYC).", "r²SCAN+rVV10 force constants in VASP (101 atoms): 373 s on 16 vCPUs (Intel Xeon)."]}